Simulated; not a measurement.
{"formula": "C16H15ClN2OS", "space_group": "P-1", "property": "orbital make-up of the electronic states", "method": {"name": "r²SCAN+rVV10, with Löwdin's projections of the states", "program": "our DFT code", "known_error": "In our tests on 61 crystals, our DFT code and VASP agreed within 0.05 eV on a centre and 1 point on a share nine times in ten, but another choice of orbitals often changes a share by 10 to 60% of itself, and typically moves a centre by 0.1 eV, or by 0.3 for an early metal's d and 0.7 for a metal's p."}, "notes": ["Our DFT code projects the states on free atoms' orbitals, made orthogonal by Löwdin's method, and our own script averages over energy, so counts and shares are approximate.", "A shell's centre is the mean energy of the middle 80% of its filled states, over all its element's atoms, and its marks are the means around their 10% and 90% points. Its count includes its share of the bonds, so a formally empty shell has one too.", "Energies are from the valence-band top, and states are counted down to −12 eV. A shell may have gaps between its marks, so its centre is a mean and needn't be a level. Weight in a distant band can pull a mark far out, and the centre too.", "The shares of the highest filled and the lowest empty state are means over any states that are degenerate with them. Those within 0.3 eV can differ, since a flatter band nearby can outweigh that state.", "The rest of the states lies in shells that aren't named, such as most elements' outer s, or in no orbital, as between the atoms.", "The remaining notes are on the crystal's structure and ground state.", "In a crystal of molecules, the gap in r²SCAN+rVV10 was typically 35 to 45% narrower than by G₀W₀ in our tests."], "caution": "Some of these results are doubtful; see the notes after them.", "structure": {"cell": {"a": 7.381, "b": 9.346, "c": 12.51, "alpha": 108.69, "beta": 98.01, "gamma": 107.81}, "sites": [["C", "2i", 0.023, 0.2461, 0.1715], ["C", "2i", 0.0053, 0.6137, 0.8302], ["C", "2i", 0.1152, 0.4887, 0.1275], ["C", "2i", 0.1011, 0.8615, 0.779], ["C", "2i", 0.1412, 0.8948, 0.3998], ["C", "2i", 0.1468, 0.776, 0.4429], ["C", "2i", 0.174, 0.2082, 0.1283], ["C", "2i", 0.2627, 0.4477, 0.0829], ["C", "2i", 0.292, 0.3074, 0.0826], ["C", "2i", 0.2862, 0.9532, 0.3486], ["C", "2i", 0.2961, 0.7145, 0.4358], ["C", "2i", 0.2994, 0.5882, 0.4849], ["C", "2i", 0.4007, 0.2995, 0.6297], ["C", "2i", 0.4341, 0.89, 0.3391], ["C", "2i", 0.4423, 0.7705, 0.3817], ["C", "2i", 0.4498, 0.0406, 0.8181], ["H", "2i", 0.0254, 0.9431, 0.4063], ["H", "2i", 0.0337, 0.7302, 0.4835], ["H", "2i", 0.0951, 0.5996, 0.1298], ["H", "2i", 0.1963, 0.099, 0.1292], ["H", "2i", 0.186, 0.5686, 0.5317], ["H", "2i", 0.2737, 0.471, 0.416], ["H", "2i", 0.2859, 0.0477, 0.3164], ["H", "2i", 0.2731, 0.9856, 0.6621], ["H", "2i", 0.3278, 0.9355, 0.9241], ["H", "2i", 0.2984, 0.2607, 0.5443], ["H", "2i", 0.3154, 0.2643, 0.6877], ["H", "2i", 0.3551, 0.5281, 0.0492], ["H", "2i", 0.4077, 0.2757, 0.0483], ["H", "2i", 0.4422, 0.6243, 0.5457], ["H", "2i", 0.4666, 0.4325, 0.6646], ["O", "2i", 0.0346, 0.8716, 0.6875], ["N", "2i", 0.292, 0.9477, 0.8457], ["N", "2i", 0.4159, 0.0447, 0.7117], ["S", "2i", 0.3329, 0.8597, 0.0802], ["Cl", "2i", 0.1915, 0.5632, 0.7765]], "relaxed_in": "r²SCAN+rVV10", "starting_structure": "a measured one from the Crystallography Open Database"}, "values": {"filled_shells": {"C 2p": {"electrons_per_atom": 2.8, "centre_eV": -4.86, "lower_mark_eV": -9.4, "upper_mark_eV": -1.1}, "H 1s": {"electrons_per_atom": 0.7, "centre_eV": -5.6, "lower_mark_eV": -9.9, "upper_mark_eV": -3.1}, "O 2p": {"electrons_per_atom": 4.6, "centre_eV": -4.0, "lower_mark_eV": -7.5, "upper_mark_eV": -1.4}, "N 2p": {"electrons_per_atom": 3.6, "centre_eV": -6.29, "lower_mark_eV": -10.6, "upper_mark_eV": -1.4}, "S 3p": {"electrons_per_atom": 4.4, "centre_eV": -1.34, "lower_mark_eV": -4.9, "upper_mark_eV": -0.1}, "Cl 3p": {"electrons_per_atom": 5.1, "centre_eV": -3.4, "lower_mark_eV": -6.7, "upper_mark_eV": -1.4}}, "shares_within_0.3_eV_of_the_valence_band_top_percent": {"S 3p": 49, "C 2p": 39, "N 2p": 6, "H 1s": 2, "Cl 3p": 1, "O 2p": 1, "the rest": 2}, "shares_within_0.3_eV_of_the_conduction_band_bottom_percent": {"C 2p": 59, "O 2p": 14, "S 3p": 11, "N 2p": 9, "H 1s": 1, "the rest": 6}, "shares_of_the_highest_filled_state_percent": {"S 3p": 50, "C 2p": 41, "N 2p": 3, "H 1s": 3, "Cl 3p": 1, "O 2p": 1, "the rest": 1}, "shares_of_the_lowest_empty_state_percent": {"C 2p": 61, "O 2p": 12, "S 3p": 10, "N 2p": 9, "Cl 3p": 1, "H 1s": 1, "the rest": 6}}, "ground_state": {"method": "r²SCAN+rVV10", "program": "our DFT code", "energy_above_hull_meV_per_atom": 205, "magnetic_order": "none"}, "notes_on_the_results": {"notes": ["What a shell has below the lowest energy that is counted, as in the 2s bands of N, O and F, is left out, so its count can be short. That limit may run through a band here, so the marks and centres of N 2p may depend on it."]}, "run_times": {"this_property": ["Our DFT code, r²SCAN+rVV10 single point with density of states (72 atoms, 36 k-points, 315-point k-mesh for the density of states): 8.8 min on 16 vCPUs (Intel Xeon)."]}}